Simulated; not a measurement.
{"formula": "K3Nd(PO4)2", "space_group": "P2_1/m", "property": "lattice thermal conductivity", "of": {"temperature_K": 300}, "method": {"name": "harmonic phonons by finite displacements in r²SCAN", "program": "Our DFT code for the forces and phonopy 4.13 for the interpolation, with our own scripts for the force constants and sums", "known_error": "In our tests of r²SCAN, 11 of 136 crystals with a measured structure had an imaginary mode, and in 7 crystals whose lowest mode was at 20i to 73i cm⁻¹, VASP's lay within 9 cm⁻¹ of it."}, "notes": ["Our tests of these vibrations against measurement had no crystal with a partly filled 4f shell in the core.", "The remaining notes are on the crystal's structure and ground state.", "Nd is calculated as trivalent, with its 4f electrons held in the core, so their moment and levels are left out. Its PAW file is pslibrary's, regenerated with an added f projector that was set by agreement with VASP.", "The gap in r²SCAN is usually too narrow, but the 4f levels that are left out, above all Pr's and Tb's, can really lie inside a wide gap, and make the real one narrower still."], "caution": "Some of these results are doubtful; see the notes after them.", "structure": {"cell": {"a": 7.439, "b": 5.649, "c": 9.551, "beta": 90.77}, "sites": [["K", "2e", 0.008, 0.25, 0.1898], ["K", "2e", 0.3001, 0.25, 0.9173], ["K", "2e", 0.863, 0.25, 0.5942], ["Nd", "2e", 0.5069, 0.25, 0.2926], ["P", "2e", 0.3033, 0.25, 0.5745], ["P", "2e", 0.7359, 0.25, 0.9141], ["O", "2e", 0.2166, 0.25, 0.4261], ["O", "2e", 0.509, 0.25, 0.5547], ["O", "2e", 0.6789, 0.25, 0.0693], ["O", "2e", 0.9398, 0.25, 0.9002], ["O", "4f", 0.2459, 0.0266, 0.6555], ["O", "4f", 0.3434, 0.5274, 0.159]], "relaxed_in": "r²SCAN", "starting_structure": "a calculated one from the Materials Project"}, "values": {"conductivity_W_per_m_K": null}, "ground_state": {"method": "r²SCAN", "program": "our DFT code", "energy_above_hull_meV_per_atom": 0, "magnetic_order_without_4f_moments": "none"}, "notes_on_the_results": {"notes": ["No conductivity was calculated, since the Boltzmann equation needs every phonon to be real.", "There are imaginary modes at 4 of the 8 wavevectors that were calculated. The lowest calculated mode is 57i cm⁻¹ at Γ. It has 73% of its kinetic energy on O and 14% on Nd, and moves the atoms mostly along b. O moves furthest. So the crystal would distort at 0 K, unless zero-point motion prevents it. Heat can make such a structure stable, which harmonic phonons can't show."]}, "run_times": {"this_property": ["Our DFT code, r²SCAN single point (28 atoms, 32 k-points): 34 s on 4 vCPUs (AMD EPYC).", "Our DFT code, r²SCAN single point, 214 runs: from 8 s (28 atoms, 32 k-points) to 39 s (56 atoms, 16 k-points) on 16 vCPUs (AMD EPYC), summing to 85 min.", "Our DFT code, r²SCAN DFPT permittivity and Born charges with their ground state (28 atoms, 24 k-points): 2.2 min on 16 vCPUs (AMD EPYC).", "phonopy, phonon spectrum and thermal properties from given force constants (28 atoms): 10 s on 4 vCPUs (AMD EPYC).", "phonopy, phonon density of states from given force constants (28 atoms): 4 s on 4 vCPUs (AMD EPYC).", "Together these used 23 vCPU-hours."]}}